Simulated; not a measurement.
{"formula": "Sc2Ni3Ge", "space_group": "R-3m", "property": "Bader charges", "method": {"name": "r²SCAN, with Bader's analysis of the density", "program": "our DFT code", "known_error": "In our tests on over 100 crystals, our DFT code's and VASP's mean charges of an element differed by 0.01 e in the median, and by about 0.3 e at most, in perchlorates, where our DFT code's match a calculation with all the electrons."}, "notes": ["A Bader charge is not an oxidation state: in a salt it's usually smaller, and in an alloy it also counts how the atoms share the space.", "Our own script averages the atoms' charges, and gives any maximum of the density on a bond between two like atoms of a non-metal or metalloid to those atoms.", "Electrons between the atoms, as in an electride, count as an atom's unless the density has a maximum there."], "values": {"mean_charges_e": {"Sc": 1.51, "Ni": -0.79, "Ge": -0.65}, "mean_basin_volumes_Å3": {"Sc": 10.8, "Ni": 15.2, "Ge": 17.2}}, "structure": {"cell": {"a": 4.979, "c": 11.789}, "sites": [["Sc", "6c", 0, 0, 0.3765], ["Ni", "9d", 0.5, 0, 0.5], ["Ge", "3a", 0, 0, 0]], "relaxed_in": "r²SCAN", "starting_structure": "a calculated one from the Alexandria database"}, "ground_state": {"method": "r²SCAN", "program": "our DFT code", "energy_above_hull_meV_per_atom": 41, "magnetic_order": "none"}, "notes_on_the_results": {"notes": ["The remaining notes are on the crystal's structure and ground state.", "Another structure of this formula, one from Alexandria in space group P6_3/mmc, lies 33 meV per atom below the crystal."]}, "run_times": {"this_property": ["Our DFT code, r²SCAN single point with Bader charges (6 atoms, 10×10×10 k-mesh): 31 s on 4 vCPUs (Intel Xeon)."]}}